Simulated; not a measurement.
{"formula": "Mg2RhPt", "space_group": "P4/mmm", "property": "optical response and colour of a metal", "method": {"name": "r²SCAN", "program": "dft", "known_error": "In our tests on 21 metals, its reflectance near 633 nm missed the measured one by 4 percentage points in the median, but by 19 to 28 in copper, TiN and AuAl₂, and in an earlier test by 38 in VN."}, "notes": ["The spectrum is that of independent particles, without local fields or spin–orbit coupling. The free electrons' damping isn't calculated, but taken as 0.1 eV. The transitions between bands are smeared by 0.1 eV, and their lifetimes, which would smooth peaks and dips, are left out.", "A reflectance is a flat surface's at normal incidence, and the colour is that of its mirror reflection in daylight. They and ε are means over polarisations. The film is free-standing and has that mean ε, and the sunlight is AM1.5G. The sphere is far smaller than the wavelength, and a value for a range is a mean over photon energy.", "The lowest plasmon is taken as the first energy at which ε₁ rises through zero with an ε₂ under 2, or under 5 if that zero is sharp. The strongest peak of energy loss can lie far higher. Over 8 eV ε₁ often grazes zero, so the plasmon can be many eV wide, and another zero could have counted. Its energy hasn't been tested against measurement."], "values": {"unscreened_plasma_energy_of_free_electrons_eV": 6.02, "least_unscreened_plasma_energy_over_polarisations_eV": 5.91, "polarisation_of_plasmon_and_onset": "none, as they are those of the mean ε", "lowest_plasmon_eV": 15.42, "interband_onset_eV": null, "reflectance_percent": {"450 nm": 55, "550 nm": 61, "633 nm": 66, "650 nm": 66}, "permittivity_at_633_nm": {"ε1": -10, "ε2": 17}, "interband_ε2": {"0.5 eV": 41, "0.75 eV": 41, "1 eV": 31, "1.25 eV": 23, "1.5 eV": 22, "2 eV": 15, "3 eV": 9.3, "5 eV": 5.2}, "plasmonic_quality_−ε1/ε2_at_633_nm": 0.62, "colour_CIELAB": {"L*": 83, "a*": 1, "b*": 6, "C*": 6}, "sunlight_absorbed_by_an_opaque_piece_percent": 33, "daylight_through_a_10_nm_film_percent": 29, "width_of_hyperbolic_range_eV": 0.0, "absorption_of_a_small_sphere_in_water_um2_per_um3": {"400 to 700 nm": 21, "700 to 1350 nm": 4.8}, "mean_interband_ε2_from_800_to_2500_nm": 31}, "structure": {"cell": {"a": 4.353, "c": 3.169}, "sites": [["Mg", "2e", 0, 0.5, 0.5], ["Rh", "1a", 0, 0, 0], ["Pt", "1c", 0.5, 0.5, 0]], "relaxed_in": "r²SCAN", "starting_structure": "a calculated one from the Open Quantum Materials Database"}, "ground_state": {"method": "r²SCAN", "program": "dft", "energy_above_hull_meV_per_atom": 15, "magnetic_order": "none"}, "notes_on_the_results": {"notes": ["The free electrons' plasma energy is 6.02 eV (6.1 across c and 5.9 along c). The mean ε₁ first rises through zero at 6.99 eV, but with an ε₂ of 2.5 that is too damped to count as a plasmon. With such a loss a zero counts only if its width is under a fifth of its energy, and this one's width is 4.03 eV. The lowest zero that is sharp, or has little loss, is the plasmon at 15.42 eV.", "The mean ε₂ of the transitions between bands is already over 1 at 0.3 eV, the lowest energy that is looked at, so no onset is given. A clear window, in which it stays under 1 just above the plasmon, is looked for only where the plasmon lies under 5 eV.", "At 633 nm, depending on the polarisation, it reflects 67% across c and 63% along c, a contrast of 4 points.", "The absorption of a small sphere of it in water has no strong, clear peak between 0.5 and 5 eV, but rises to 85 μm² per μm³ by 5 eV. The sphere's plasmon needs ε₁ near −3.5 and a small ε₂.", "From 4.09 eV to 4.18 eV, ε₁ is negative for one polarisation and positive for another, and that is the widest of several such stretches. But to count as hyperbolic it has to be larger in size than ε₂ in both, and no such range is 0.05 eV wide. Within that stretch it comes nearest at 4.16 eV, where ε is −1.7 + 5.4i across c and 0.22 + 7.9i along c.", "The remaining notes are on the crystal's structure and ground state.", "The crystal lies 15 meV per atom above another structure of this formula, one from the Materials Project in space group Fm-3m."]}, "run_times": {"this_property": ["r²SCAN single point with independent-particle optics (4 atoms, 980 k-points, 490-point k-mesh for the optics, 58 bands, k·p interpolation between the k-points): 29 s on 4 vCPUs (Intel Xeon)."]}}